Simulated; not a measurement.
{"formula": "LaHfCo", "space_group": "P4/nmm", "property": "optical response and colour of a metal", "method": {"name": "r²SCAN", "program": "dft", "known_error": "In our tests on 21 metals, its reflectance near 633 nm missed the measured one by 4 percentage points in the median, but by 19 to 28 in copper, TiN and AuAl₂, and in an earlier test by 38 in VN."}, "notes": ["The spectrum is that of independent particles, without local fields or spin–orbit coupling. The free electrons' damping isn't calculated, but taken as 0.1 eV. The transitions between bands are smeared by 0.1 eV, and their lifetimes, which would smooth peaks and dips, are left out.", "A reflectance is a flat surface's at normal incidence, and the colour is that of its mirror reflection in daylight. They and ε are means over polarisations. The film is free-standing and has that mean ε, and the sunlight is AM1.5G. The sphere is far smaller than the wavelength, and a value for a range is a mean over photon energy. The dip is the lowest clear local minimum from 390 to 750 nm, and its place is only rough.", "r²SCAN misplaces the f levels of La, so the transitions from or to them are unreliable.", "The lowest plasmon is taken as the first energy at which ε₁ rises through zero with an ε₂ under 2, or under 5 if that zero is sharp. The strongest peak of energy loss can lie far higher. Over 8 eV ε₁ often grazes zero, so the plasmon can be many eV wide, and another zero could have counted. Its energy hasn't been tested against measurement.", "The remaining notes are on the crystal's structure and ground state.", "r²SCAN puts the magnetic metals Cr, Fe and Co too low in energy beside many of their compounds, so one that has been made can seem unstable, most of all where that element is among its competing phases."], "structure": {"origin_choice": 2, "cell": {"a": 4.56, "c": 6.275}, "sites": [["La", "2c", 0.25, 0.25, 0.3947], ["Hf", "2a", 0.75, 0.25, 0], ["Co", "2c", 0.25, 0.25, 0.8009]], "relaxed_in": "r²SCAN", "starting_structure": "a calculated one from the Alexandria database"}, "values": {"unscreened_plasma_energy_of_free_electrons_eV": 4.82, "least_unscreened_plasma_energy_over_polarisations_eV": 4.3, "polarisation_of_plasmon_and_onset": "along c", "lowest_plasmon_eV": 12.87, "interband_onset_eV": null, "reflectance_percent": {"450 nm": 57, "550 nm": 52, "633 nm": 56, "650 nm": 56}, "permittivity_at_633_nm": {"ε1": 2.1, "ε2": 23}, "dip_in_reflectance": {"wavelength_nm": 510, "reflectance_percent": 50}, "interband_ε2": {"0.5 eV": 41, "0.75 eV": 18, "1 eV": 16, "1.25 eV": 20, "1.5 eV": 23, "2 eV": 22, "3 eV": 18, "5 eV": 8.3}, "colour_CIELAB": {"L*": 78, "a*": 5, "b*": -3, "C*": 6}, "sunlight_absorbed_by_an_opaque_piece_percent": 44, "daylight_through_a_10_nm_film_percent": 22, "width_of_hyperbolic_range_eV": 0.0, "absorption_of_a_small_sphere_in_water_um2_per_um3": {"400 to 700 nm": 12, "700 to 1350 nm": 5.3}, "mean_interband_ε2_from_800_to_2500_nm": 21}, "ground_state": {"method": "r²SCAN", "program": "dft", "energy_above_hull_meV_per_atom": 142, "magnetic_order": "none"}, "notes_on_the_results": {"notes": ["The free electrons' plasma energy is 4.82 eV (4.3 across c and 5.7 along c). The plasmon is given for light polarised along c, where the crystal conducts best. That polarisation's ε₁ first rises through zero at 1.27 eV, but with an ε₂ of 27 that is too damped to count as a plasmon. The lowest zero that is sharp, or has little loss, is the plasmon at 12.87 eV.", "Up to 8 eV, the mean ε₂ of the transitions between bands has local peaks of 23 at 1.6 eV and 24 at 2.7 eV. For light polarised along c, the ε₂ of the transitions between bands is already over 1 at 0.3 eV, the lowest energy that is looked at, so no onset is given. A clear window, in which it stays under 1 just above the plasmon, is looked for only where the plasmon lies under 5 eV.", "At 633 nm, by axis, ε is 7.1 + 23i across c and −8.0 + 23i along c. Depending on the polarisation, it reflects 52% across c and 63% along c, a contrast of 11 points.", "The absorption of a small sphere of it in water has no strong, clear peak between 0.5 and 5 eV, but rises to 64 μm² per μm³ by 5 eV. The sphere's plasmon needs ε₁ near −3.5 and a small ε₂.", "From 1.50 eV to 2.73 eV, ε₁ is negative for one polarisation and positive for another, and that is the widest of several such stretches. But to count as hyperbolic it has to be larger in size than ε₂ in both, and no such range is 0.05 eV wide. Within that stretch it comes nearest at 1.92 eV, where ε is 7.7 + 23i across c and −8.1 + 24i along c."]}, "run_times": {"this_property": ["r²SCAN single point with independent-particle optics (6 atoms, 490 k-points, 245-point k-mesh for the optics, 138 bands, k·p interpolation between the k-points): 64 s on 4 vCPUs (AMD EPYC)."]}}